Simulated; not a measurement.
{"formula": "KMnF3", "space_group": "Pnma", "property": "relaxed structure and formation energy", "method": {"name": "r²SCAN+U (U = 1.7 eV on Mn)", "program": "dft", "known_error": "On oxides and halides with a U in our tests, it missed measured formation enthalpies by 0.03 eV per atom and volumes by 1% on average. Its competing phases and elements may have used any of our builds. Put on one zero, their energies agreed within 0.13 meV per atom in nine of ten, but about one magnetic run in fifty ended in another state."}, "notes": ["A learned potential took the relaxation's first steps, and DFT finished it. No distortion of lower symmetry was looked for, except any that an order of spins or orbitals brings, so the crystal may be unstable against one.", "The hull is built from a list of measured and predicted phases of these elements, in the same method. Most of those were relaxed by a learned potential and then loosely by DFT, which in a few left the potential's cell as it was.", "The energies of the metals with a U, and of O₂, F₂ and Cl₂, each have a shift that is fitted to measured formation enthalpies.", "In our tests on fluorides of Cr and Co, the method favoured the metal's higher valence by about 0.2 eV per metal atom, which bears on the energy above the hull.", "A label such as F1 counts that element's sites, in the structure's order.", "The formation energy is relative to bcc K, Mn's fitted energy and F₂'s fitted energy.", "In our tests on five chlorides and bromides, the gap in r²SCAN with a U was up to 1.5 eV too narrow. We have tested no fluoride, whose gap may be several eV too narrow.", "r²SCAN+U can choose the wrong magnetic order, or give one to a crystal that really has none."], "values": {"formation_energy_eV_per_atom": -3.037, "energy_above_hull_meV_per_atom": 0, "band_gap_eV": 4.19, "gap_is_direct": false, "least_direct_gap_eV": 4.28, "density_g_per_cm3": 3.42, "volume_Å3_per_atom": 14.65, "magnetic_order": "antiferromagnetic", "kind_of_order_is_decided_in_this_method": true, "net_moment_μB_per_formula_unit": 0.0, "dimensions_of_bonding": 3, "is_polar": false, "nearest_neighbours_Å": {"Mn–F": 2.11, "K–F": 2.72}, "neighbours": {"K": "12 F at 2.72 to 3.27 Å [KF₁₂ cuboctahedron]", "Mn": "6 F at 2.11 Å [MnF₆ octahedron]", "F1": "2 Mn at 2.11 Å (166° apart) and 4 K at 2.72 to 3.21 Å", "F2": "2 Mn at 2.11 Å (166° apart) and 4 K at 2.73 to 3.27 Å"}, "shortest_distances_of_other_pairs_Å": {"K–Mn": 3.55}, "lowest_mixture_of_other_formulas": [{"formula": "K4Mn3F10", "space_group": "I4/mmm", "share_of_atoms": 0.85, "formation_energy_eV_per_atom": -3.025, "structure_is_from": "Alexandria"}, {"formula": "MnF2", "space_group": "P4_2/mnm", "share_of_atoms": 0.15, "formation_energy_eV_per_atom": -2.953, "structure_is_from": "the Materials Project"}], "energy_above_that_mixture_meV_per_atom": -23}, "measured": ["The measured magnetic order is antiferromagnetic, in a G-type pattern (quoted by Bernal et al., arXiv:2006.12891, 2020).", "The measured ordered moment of its Mn atoms is 4.8 ± 0.2 μB, at 10 K, by neutron diffraction, on a powder (Knight et al., Journal of Alloys and Compounds, 2020).", "A real order can be non-collinear, or repeat over a longer distance than any of the few arrangements that are calculated.", "An ordered moment that is measured by neutrons includes the orbital part, and in an antiferromagnet is lowered by zero-point fluctuations of the spins, while a calculated one is the spin within a sphere.", "Measured on KMnF3 (perovskite, Pm-3m): density 3.42 g/cm³.", "Measured on KMnF3 (perovskite, Pm-3m): density 3.38 g/cm³ (X-ray density).", "Measured on KMnF3 (Pm-3m): volume 14.68 Å³/atom (240 K, diffraction).", "Measured on KMnF3 (Pm-3m): volume 14.66 Å³/atom (190 K, diffraction).", "Measured on KMnF3 (Pm-3m): volume 14.65 Å³/atom (293 K, diffraction)."], "structure": {"cell": {"a": 5.906, "b": 8.368, "c": 5.929}, "sites": [["K", "4c", 0.0136, 0.25, 0.4979], ["Mn", "4a", 0, 0, 0], ["F", "4c", 0.4954, 0.25, 0.5436], ["F", "8d", 0.2277, 0.5224, 0.7277]], "relaxed_in": "r²SCAN+U (U = 1.7 eV on Mn)", "before_relaxation": {"source": "a calculated one from the Materials Project", "space_group": "Pnma", "cell": {"a": 5.894, "b": 8.337, "c": 5.92}, "sites": [["K", "4c", 0.0095, 0.25, 0.4979], ["Mn", "4a", 0, 0, 0], ["F", "4c", 0.4964, 0.25, 0.5436], ["F", "8d", 0.2346, 0.5226, 0.7346]]}}, "notes_on_the_results": {"notes": ["Through its 6 F, Mn shares corners with 6 Mn (Mn–F–Mn 166°). That count leaves out K.", "Another structure of this formula, one from the Materials Project in space group I4/mcm, is level with the crystal, and has nearly the same volume.", "Occupations of the d shells' natural orbitals, out of 1 for each spin, with U = 1.7 eV on Mn: Mn, majority 1.00 × 3, 0.99 × 2 and minority 0.08, 0.07, 0.03 × 3.", "The band gap is indirect, from the zone-boundary point k = (0, 0.5, 0.5) to Γ. The least direct gap lies at Γ. Here k is in the reciprocal axes of the conventional cell."]}, "run_times": {"relaxation_and_ground_state": ["The learned potential PET-OMat, first guess at the structure, which DFT may not use (20 atoms): 10 s on 4 vCPUs (Intel Xeon).", "r²SCAN+U single point, 6 runs (20 atoms, spin-polarised): from 17 s (36 k-points, light settings) to 20 s (32 k-points, light settings) on 4 vCPUs (AMD EPYC), summing to 1.9 min.", "r²SCAN+U single point, 15 runs (spin-polarised): from 8 s (20 atoms, 36 k-points, light settings) to 19 s (20 atoms, 150 k-points) on 16 vCPUs (AMD EPYC), summing to 3.1 min.", "r²SCAN+U relaxation (20 atoms, 36 k-points, spin-polarised, 5 steps): 13 s on 16 vCPUs (AMD EPYC).", "r²SCAN+U single point with band energies, 2 runs (20 atoms, 150 k-points, spin-polarised): 21 s (bands at 40 k-points) and 35 s (bands at 97 k-points) on 16 vCPUs (AMD EPYC).", "Together these used 77 vCPU-minutes."]}}